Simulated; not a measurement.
{"formula": "RbUPuO6", "space_group": "C2/m", "property": "magnetic ground state among collinear orders", "method": {"name": "r²SCAN", "program": "dft", "known_error": "On compounds of Ce, Yb and the actinides in our tests, it told rightly whether a magnet has a net moment or is an antiferromagnet in 29 of 41, and gave moments to 30 of 43 that have no magnetic order."}, "notes": ["The moments are spins alone, and a site's is that within a sphere whose radius is about 0.4 of its atom's shortest bond.", "A label such as O2 counts that element's sites, in the structure's order.", "The values with spin–orbit coupling rest on a further run, with no atom moved and the spins started along c. All the others leave it out. A small change in an actinide's spin doesn't show that the coupling matters little.", "A partly filled 5f shell has several states in r²SCAN, and a calculation can end in one that is up to 0.1 eV per atom above the lowest, with another gap and another ranking of the magnetic orders. An order of the 5f electrons can distort a crystal far more here than it really does: in our tests it strained a cubic one by 3.5%.", "The moments on plutonium are the spins alone, without the orbital moment, which opposes the spin and is usually as large or larger. The real moments on plutonium, and their order, may be quite different, or they may vanish.", "r²SCAN puts the filled 5f levels of plutonium too high and the empty ones too low, so the real gap may be much wider than r²SCAN's, as it was by 1.5 to 2 eV in our tests of three dioxides.", "With spin–orbit coupling a gap in r²SCAN is usually too narrow, so it needn't be nearer the real one than the gap without."], "caution": "Some of these results are doubtful; see the notes after them.", "structure": {"cell": {"a": 13.687, "b": 7.767, "c": 7.972, "beta": 125.37}, "sites": [["Rb", "4i", 0.4, 0, 0.6707], ["U", "2a", 0, 0, 0], ["U", "2c", 0, 0, 0.5], ["Pu", "4e", 0.25, 0.25, 0], ["O", "4i", 0.063, 0, 0.2998], ["O", "4i", 0.3192, 0, 0.0676], ["O", "8j", 0.1204, 0.1851, 0.6743], ["O", "8j", 0.1233, 0.1946, 0.0612]], "relaxed_in": "r²SCAN", "starting_structure": "a calculated one from the Alexandria database"}, "values": {"magnetic_order": "ferromagnetic", "kind_of_order_is_decided_in_this_method": false, "net_moment_μB_per_formula_unit": 3.0, "magnetisation_T": 0.2, "site_moments_μB": {"Pu": 2.74, "O2": -0.1, "O4": -0.05}, "with_spin_orbit": {"sizes_of_spin_moments_μB": {"Pu": 2.54}, "net_spin_moment_μB_per_formula_unit": 2.84}, "without_it_on_the_same_k_points": {"sizes_of_spin_moments_μB": {"Pu": 2.74}, "net_spin_moment_μB_per_formula_unit": 3.0}, "list_of_orders_from_another_structure_or_filling": [{"order": "spins opposed in none of the Pu–Pu pairs at 3.87 Å and half at 6.85 Å", "energy_meV_per_magnetic_atom": -84}, {"order": "spins opposed in half of the Pu–Pu pairs at 3.87 Å and half at 6.85 Å", "energy_meV_per_magnetic_atom": -68}, {"order": "spins opposed in all of the Pu–Pu pairs at 3.87 Å and half at 6.85 Å", "energy_meV_per_magnetic_atom": -62}, {"order": "parallel spins", "energy_meV_per_magnetic_atom": 0}]}, "ground_state": {"method": "r²SCAN", "program": "dft", "energy_above_hull_meV_per_atom": 80}, "notes_on_the_results": {"notes": ["Opposed spins lay about as low or lower in the rougher runs, and that order may not have been relaxed in the structure by which parallel spins then gained, so the kind of order isn't decided.", "By their coarse meshes of k-points, the list's energies can be several meV off.", "The crystal's relaxation began in space group Imma with 18 atoms in the primitive cell, and didn't keep that symmetry.", "This is the lowest state found from eight collinear starts. The list's distances and energies, per Pu, are from rougher runs with fewer k-points, on the structure to which parallel spins first relaxed. With the two compared states relaxed and with the full k-points, the best other state lies 0.5 meV per Pu higher. The list leaves out further states, from +1.7 up.", "Parallel spins gain 94 meV per Pu by a distortion that changes the crystal's symmetry, to which an opposed order led, and the comparison allows for that. Much of that gain may come from another filling of the f orbitals, and not from the atoms' moves.", "The list is from before parallel spins gained 94 meV per Pu, so its differences hold much of that gain, and aren't couplings of the spins."]}}